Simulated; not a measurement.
{"formula": "CaB4S7", "space_group": "Pmn2_1", "property": "point defect", "of": {"defect": "S vacancy", "site": ["S", "4b", 0.1232, 0.3328, 0.4668]}, "method": {"name": "HSE06 supercell at one k-point, with the atoms held where r²SCAN left them after a search in PBEsol, and corrected for its size", "program": "VASP 6.6.1, with our DFT code for the band gap and the permittivities, and pydefect 0.10.1 for the correction", "known_error": "Seven anion vacancies' levels were 0.5 eV from measured ones on average."}, "notes": ["Only the nearest neighbours are listed, so longer bonds may be left out.", "The remaining notes are on the crystal's structure and ground state.", "The gap in r²SCAN is typically 20 to 30% too narrow, by our tests."], "caution": "Some of these results are doubtful; see the notes after them.", "structure": {"cell": {"a": 13.165, "b": 5.469, "c": 5.27}, "sites": [["Ca", "2a", 0, 0.1569, 0], ["B", "4b", 0.1228, 0.6694, 0.3721], ["B", "4b", 0.2475, 0.1744, 0.389], ["S", "2a", 0, 0.8238, 0.4878], ["S", "4b", 0.1232, 0.3328, 0.4668], ["S", "4b", 0.1255, 0.7124, 1.0106], ["S", "4b", 0.2402, 0.8385, 0.5111]], "relaxed_in": "r²SCAN", "starting_structure": "a calculated one from the Alexandria database"}, "values": {"host_band_gap_eV": 3.77, "stable_charges": [2, 0, -1, -2], "further_charges_may_be_stable": true, "transition_levels": [{"charges": "+2/0", "above_valence_band_eV": 2.12, "below_conduction_band_eV": 1.66}, {"charges": "0/-1", "above_valence_band_eV": 2.34, "below_conduction_band_eV": 1.44}, {"charges": "-1/-2", "above_valence_band_eV": 2.57, "below_conduction_band_eV": 1.2}]}, "ground_state": {"method": "r²SCAN", "program": "our DFT code", "energy_above_hull_meV_per_atom": 43, "magnetic_order": "none"}, "notes_on_the_results": {"notes": ["Charges from +2 to −2 were calculated, in a supercell of 96 atoms whose images lie 10.9 Å apart. There, at one mean-value k-point, away from Γ, VASP relaxed 16 defect structures with PBEsol, and then, with r²SCAN, the best at each charge that the defect held. A relaxation stops, often at its first step in the second functional, once it is predicted to gain under 4 meV more in the first or 8 meV in the second, and that gain is counted. One that runs out of steps may have up to 50 meV left. The size correction (after Kumagai and Oba) uses a static permittivity of 11.1 to 17.9 by axis. Of three sites it is on the one that is lowest at a charge of +2, by 0.36 and 0.77 eV in PBEsol. Its other charges were started only there, and on another site its levels may differ. Of the four sites that S has, only three were calculated.", "VASP then ran HSE06 on five of the defect's structures and on the perfect cell, with the atoms held. Those are the states that were stable in r²SCAN or might become so, and the hybrid hasn't tested any other charge. The valence-band top is the perfect cell's highest level, moved by r²SCAN's step from its k-point to the true top, and the gap of 3.8 eV is HSE06's by our DFT code.", "As the Fermi level rises through the gap, the defect's charge goes from +2 to 0, then −1, then −2. (+2/0) lies 2.12 eV above the valence-band top and 1.66 eV below the conduction-band bottom. It takes more than one electron at once (negative U), and there the charge +1 lies 0.21 eV higher. (0/−1) lies 2.34 eV above the valence-band top and 1.44 eV below the conduction-band bottom. (−1/−2) lies 2.57 eV above the valence-band top and 1.20 eV below the conduction-band bottom.", "Counting from the valence-band top, the study from r²SCAN's energies, in the same gap, has (+2/0) at 2.13 eV; (0/−1) at 2.25 eV; (−1/−2) at 2.63 eV.", "At a charge of +2, its 2 nearest B (at first 1.90 Å away) move about 0.6 Å outwards. At a charge of 0, its 2 nearest B (at first 1.90 Å away) move about 0.35 Å inwards. At a charge of −1, with one unpaired electron and 68% of the atoms' spin on two B, one B atom nearby moves 1.1 Å, and then has 1 B at 1.63 Å and 2 S at 1.87 Å, while one other B atom moves 0.9 Å. At a charge of −2, one B atom nearby moves 1.2 Å, and then has 1 B at 1.56 Å and 2 S at 1.85 to 1.90 Å, while one other B atom moves 1.0 Å.", "The study in r²SCAN has these doubts, which the hybrid hasn't tested. With the Fermi level at the conduction-band bottom, B on S's site and a distant vacancy of B together cost 4.7 eV less, so there this vacancy may turn into such a pair.", "The charge −1 is stable by only 0.11 eV, which is within this method's error, so it may not be stable at all. HSE06 often makes so wide a gap too narrow, by a few tenths of an eV or, in the widest, by over 2 eV, so levels may lie further from one edge or both than is given, and one just inside the true gap may be missed."]}, "run_times": {"this_property": ["Our DFT code, r²SCAN single point (24 atoms, 36 k-points): 22 s on 4 vCPUs (Intel Xeon).", "Our DFT code, HSE06 single point with band energies (24 atoms, 18 k-points, bands at 6 k-points): 99 s on 16 vCPUs (AMD EPYC).", "Our DFT code, r²SCAN single point with band energies (24 atoms, 64 k-points, bands at 4 k-points): 52 s on 4 vCPUs (Intel Xeon).", "Our DFT code, r²SCAN DFPT Γ-point phonons, permittivity and Born charges with their ground state (24 atoms, 36 k-points, further k-points of its own for the field's response): 71 s on 16 vCPUs (AMD EPYC).", "Our DFT code, r²SCAN DFPT Γ-point phonons with their ground state (24 atoms, 100 k-points): 90 s on 16 vCPUs (AMD EPYC).", "pydefect, finite-size charge corrections, 20 runs: 2 to 4 s each on 4 vCPUs (AMD EPYC), summing to 56 s.", "Its runs, timed or not, include those on the perfect crystal, and the semilocal search for the defect's structures."]}}